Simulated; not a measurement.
{"step": "CH2NH* → CH2* + NH*", "face": "δ-Ni₂Si(100)", "about": "Part of a network of reactions for the thermal atomic layer deposition of Ni2Si on itself. The slab was cut from the crystal at rev-vdW-DF2's lattice (a = 5.016, b = 3.715, c = 7.040 Å), and is 6.9 Å thick, with its lowest 44% of atoms held and Ni outermost. In rev-vdW-DF2 it had the lowest surface energy, by only 1 to 3%, of 57 endings of 9 low-index faces that aren't polar, each in its smallest cell, at chemical potentials midway between those of the film's equilibria with its two neighbouring solids. In rev-vdW-DF2's tests of this slab with Cl, CO and an adatom, a finer k-mesh than the energies' moved an energy of adsorption by up to 0.007 eV (0.5%), a wider cell (where the site was the same) by 0.009 eV (0.7%), and more held layers by 0.07 eV (5.0%), where the percentages are of those energies' mean size. The film is taken to be this form of the crystal, though it may grow in another, or be amorphous.", "method": "Plane-wave PAW DFT in our DFT code. rev-vdW-DF2 made the structures and vibrations, from starts that learned potentials proposed, and r²SCAN+rVV10, optB88-vdW and RPBE are single points on those structures. optB88-vdW is close kin to rev-vdW-DF2, so their agreement shows little, and RPBE has no dispersion, so it binds large fragments too weakly. A star marks what is adsorbed. Each fragment is alone in its cell on a clean face, where a film that grows is crowded and rough. Energies are electronic, with no zero-point energy unless they say so. The slab is Ni48Si24, with its lowest 32 atoms held, in a cell of 1.05 nm² by 22.5 Å, with a dipole correction. Its k-mesh is 2×2 shifted for structures and 3×3 for energies, which are extrapolated from a Gaussian smearing of 0.2 eV. Each energy had a search for lower electronic states. rev-vdW-DF2's also tested for a magnet, and the other methods have spin only where it found one. Wavenumbers are with the slab held still, so by the reduced mass the stretch of a bond to one of its atoms is too low, by up to about half where that atom is much the lighter. Reactants and products are each at their lowest found, and apart, from runs that aren't among those timed here. Free molecules and solids were relaxed in rev-vdW-DF2 too, in cells and meshes of their own, and each method has one cutoff for them and the slab. Atoms count as bonded within 1.22 times the sum of their covalent radii plus 0.1 Å, and hollows of different stacking aren't told apart.", "search": "The learned potential PET-MAD began 18 scans and 40 guesses with the bonds half made, and refined the lowest, which it also tried at 24 other places. Another learned potential climbed from 32 copies of the lowest tops. DFT tried 4 of the lowest paths, and a lower one may exist. Moves between sites and conformers are taken to be faster than the step. One calculator jumped between all these structures, which is the likely cause of any warning on its trajectory's energy.", "known_errors": ["Against 15 barriers of small molecules on Ru, Rh, Ir and NiAl, derived from measurements (three are those of functionals that match molecular beams, one of them RPBE), the mean absolute error was 0.41 eV (46% of the mean size) in rev-vdW-DF2, 0.50 (55%) in r²SCAN+rVV10, 0.35 (39%) in optB88-vdW and 0.16 (18%) in RPBE. On average rev-vdW-DF2 put the 7 from the gas 0.56 eV (77%) too low, the 5 splittings on the surface 0.29 eV (31%) too low and the 3 recombinations 0.28 eV (22%) too high. In rev-vdW-DF2, 29 differences between them of over 0.2 eV (0.87 on average) were 58% off, and 86% had the right sign. So rev-vdW-DF2 missed our pass mark (0.2 eV and 25%, with differences under 50% off and 85% right in sign). RPBE met it. Trends between faces are barely tested. No measured case had a halogen, a precursor or a large ligand, or was on Mo or a silicide.", "A random 162 steps were searched again on PET-MAD alone, about three times as hard and from another seed. In rev-vdW-DF2 its top was over 0.1 eV lower (about 14% of a typical barrier) in 24, and that much higher in 11. Only 10 of the lower ones were converged saddles that lead to the products, and those were at most 0.5 eV lower.", "As a test of the program alone, VASP made r²SCAN+rVV10 single points on the same structures for 1099 steps of smaller fragments without spin. Its barriers differed from our DFT code's by a mean 0.004 eV (0.6% of their mean size), and by at most 0.03."], "outcome": "The top is a saddle that was converged on DFT's forces, with a negative curvature along its mode. DFT relaxations from its two sides gave the structures before and after it. Those could stop at 0.05 eV/Å, so either may be a shelf and no true minimum.", "top_above_the_reactants_eV": {"rev-vdW-DF2": 1.42, "r²SCAN+rVV10": 1.46, "optB88-vdW": 1.38, "RPBE": 1.46, "range": "0.08 eV, 6% of their mean size (0.08 eV without RPBE)"}, "top_above_the_free_molecule_eV": {"rev-vdW-DF2": -0.13, "r²SCAN+rVV10": -0.35, "optB88-vdW": -0.1, "RPBE": 0.66, "range": "1.01 eV, 326% of their mean size (0.25 eV without RPBE)", "signs": "differ, but only by RPBE's"}, "reaction_energy_eV": {"rev-vdW-DF2": 0.25, "r²SCAN+rVV10": 0.2, "optB88-vdW": 0.19, "RPBE": 0.25, "range": "0.06 eV, 27% of their mean size (0.06 eV without RPBE)", "signs": "agree"}, "rates": {"about": "By transition-state theory, at kT/h over the highest in free energy of the top and the two sides, with no tunnelling, diffusion or count of equivalent paths. Where two fragments meet, a constant is per site, and is to be multiplied by both coverages. The adsorbate's atoms vibrate harmonically on a rigid slab, with imaginary modes and those under 50 cm⁻¹ raised to that, which understates the entropy of what is loosely bound.", "°C": [200, 300, 400], "forward": {"rev-vdW-DF2_zero_point_change_to_the_top_eV": -0.12, "rev-vdW-DF2_prefactor_over_the_top_at_300_°C_per_s": "9.7e+12", "log10_rate_constant_per_s": {"rev-vdW-DF2": [-1.0, 1.5, 3.3], "r²SCAN+rVV10": [-1.3, 1.2, 3.0], "optB88-vdW": [-0.6, 1.9, 3.6], "RPBE": [-1.4, 1.2, 3.0], "range": [0.8, 0.7, 0.6], "range_without_RPBE": [0.7, 0.7, 0.6]}}, "backward": {"rev-vdW-DF2_zero_point_change_to_the_top_eV": -0.02, "rev-vdW-DF2_prefactor_over_the_top_at_300_°C_per_s": "1.3e+13", "log10_rate_constant_per_s": {"rev-vdW-DF2": [0.8, 3.0, 4.5], "r²SCAN+rVV10": [-0.1, 2.3, 3.9], "optB88-vdW": [0.6, 2.8, 4.4], "RPBE": [0.3, 2.6, 4.2], "range": [0.9, 0.7, 0.6], "range_without_RPBE": [0.9, 0.7, 0.6]}}, "from_the_gas": {"about": "Of an ideal gas that is trapped at every collision, and then either leaves or takes this step, on 15 sites a nm².", "collisions_per_site_and_s_at_10_Pa": [15000.0, 14000.0, 13000.0], "log10_chance_per_collision": {"rev-vdW-DF2": [-2.9, -3.1, -3.2], "r²SCAN+rVV10": [-0.7, -1.2, -1.6], "optB88-vdW": [-3.3, -3.4, -3.4], "RPBE": [-11.3, -10.0, -9.1], "range": [10.6, 8.8, 7.5], "range_without_RPBE": [2.6, 2.2, 1.8]}}}, "in_rev-vdW-DF2": {"apart": {"CH2NH*": "C to 1 Ni; N to 1 Ni and 1 Si", "CH2*": "C to 1 Ni and 1 Si", "NH*": "N to 2 Ni and 1 Si"}, "along_the_path": {"before": {"eV_against_the_top_on_the_structures_mesh": -1.11, "parting_C1–N4_Å": 1.48, "bonded": "C to 1 Ni; N to 1 Ni and 1 Si"}, "top": {"eV_against_the_top_on_the_structures_mesh": 0.0, "parting_C1–N4_Å": 2.18, "bonded": "C to 1 Ni and 1 Si; N to 2 Ni and 1 Si"}, "after": {"eV_against_the_top_on_the_structures_mesh": -1.24, "parting_C1–N4_Å": 4.19, "bonded": "C to 1 Ni and 1 Si; N to 2 Ni and 1 Si"}}, "at_the_top": {"bonds_to_the_slab_Å": {"C1–Ni(s)": [1.84], "C1–Si(s)": [2.42], "N4–Si(s)": [1.79], "N4–Ni(s)": [1.89, 2.12]}, "own_bonds_Å": {"C1–H2": 1.09, "C1–H3": 1.1, "N4–H5": 1.02}, "bader_charge_e": -1.13, "bader_charges_e": {"C1": -0.23, "H2": 0.06, "H3": 0.04, "N4": -1.4, "H5": 0.39}, "work_function_eV": {"clean": 4.95, "with_it": 4.52}, "d_band_centre_of_the_bonded_atoms_when_clean_eV": -1.43, "largest_move_of_a_slab_atom_Å": 0.26, "wavenumbers_cm-1": "329i 128 200 404 528 565 642 658 691 782 913 1316 2973 3088 3405", "structure_Å": "C1 0.00 0.00 1.58; H2 -1.00 -0.11 2.01; H3 0.74 0.41 2.27; N4 -0.69 1.97 0.95; H5 -0.35 2.46 1.78; Si(s) 0.10 1.25 -0.49; Ni(s) 0.53 -0.92 0.08; Ni(s) -0.54 3.52 -0.49; Ni(s) -2.38 1.83 0.10"}}, "notes": ["No barrier was sought between the gas and its adsorbed state."], "run_times": ["a search for a fragment's poses with the learned potential PET-MAD (77 atoms): 181 s on 16 vCPUs (AMD EPYC).", "a search for a step's saddles with the learned potential PET-MAD (77 atoms): 1,260 s on 16 vCPUs (AMD EPYC).", "rev-vdW-DF2 search for a saddle and its ends in our DFT code, with the learned potential PET-MAD choosing the steps, 2 runs (77 atoms): 637 to 685 s each on 16 vCPUs (AMD EPYC).", "rev-vdW-DF2 relaxation of a slab in our DFT code (72 atoms): 23 s on 16 vCPUs (AMD EPYC).", "rev-vdW-DF2 single point on a slab in our DFT code, with a search for lower electronic states, 3 runs (72 to 77 atoms): 21 to 386 s each on 16 vCPUs (AMD EPYC, Intel Xeon).", "r²SCAN+rVV10 single point on a slab in our DFT code, with a search for lower electronic states, 2 runs (72 to 77 atoms): 89 to 132 s each on 16 vCPUs (AMD EPYC).", "optB88-vdW single point on a slab in our DFT code, with a search for lower electronic states, 2 runs (72 to 77 atoms): 32 to 55 s each on 16 vCPUs (AMD EPYC, Intel Xeon).", "RPBE single point on a slab in our DFT code, with a search for lower electronic states, 2 runs (72 to 77 atoms): 26 to 68 s each on 16 vCPUs (AMD EPYC, Intel Xeon).", "searches for saddles and their ends with a learned potential, and not DFT (77 atoms): 5 s on one shared H100.", "rev-vdW-DF2 force constants of an adsorbate by finite differences in our DFT code (77 atoms): 398 s on 16 vCPUs (AMD EPYC)."]}